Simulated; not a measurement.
{"formula": "CaBi2O5", "space_group": "C2/c", "property": "electric field gradients and quadrupole couplings", "method": {"name": "r²SCAN", "program": "dft", "known_error": "In our tests on 74 crystals, 83 quadrupole couplings of various elements lay typically 10% from the measured ones, and within 25% four times in five, though small ones can be far off."}, "notes": ["The gradients are for atoms at rest. Vzz is the tensor's principal value of largest size. A coupling is the size of eQVzz/h, for the isotope's tabulated quadrupole moment Q (Stone, IAEA, INDC(NDS)-0833, 2021, and for Bi arXiv:2503.19488). A site's number counts its element's sites in the structure's order. The gradients are calculated with harder PAW data than usual, which can change the gradients at elements other than Bi by about a tenth.", "Spin–orbit coupling is left out, which can move the gradients at and beside Bi. In our tests it moved some heavy elements' by next to nothing, and Bi's in Bi₂Se₃ by over half."], "caution": "Some of these results are doubtful; see the notes after them.", "values": {"sites": {"Ca1": {"Vzz_1e21_V_per_m2": -2.66, "asymmetry": 0.73, "isotope": "43Ca", "quadrupole_coupling_size_MHz": 2.62, "highest_NQR_line_MHz": 0.53}, "Ca2": {"Vzz_1e21_V_per_m2": 2.53, "asymmetry": 0.44, "isotope": "43Ca", "quadrupole_coupling_size_MHz": 2.49, "highest_NQR_line_MHz": 0.523}, "Bi1": {"Vzz_1e21_V_per_m2": -13.5, "asymmetry": 0.62, "Vzz_axis": "at 59° to its shortest bond (to O)", "isotope": "209Bi", "quadrupole_coupling_size_MHz": 138, "highest_NQR_line_MHz": 22.3}, "Bi2": {"Vzz_1e21_V_per_m2": 20.5, "asymmetry": 0.62, "Vzz_axis": "at 83° to its shortest bond (to O)", "isotope": "209Bi", "quadrupole_coupling_size_MHz": 209, "highest_NQR_line_MHz": 33.7}, "Bi3": {"Vzz_1e21_V_per_m2": 20.5, "asymmetry": 0.1, "Vzz_axis": "at 61° to its shortest bond (to O)", "isotope": "209Bi", "quadrupole_coupling_size_MHz": 209, "highest_NQR_line_MHz": 34.8}, "O1": {"Vzz_1e21_V_per_m2": 7.28, "asymmetry": 0.56, "isotope": "17O", "quadrupole_coupling_size_MHz": 4.51, "highest_NQR_line_MHz": 1.28}, "O2": {"Vzz_1e21_V_per_m2": 5.76, "asymmetry": 0.87, "isotope": "17O", "quadrupole_coupling_size_MHz": 3.57, "highest_NQR_line_MHz": 0.965}, "O3": {"Vzz_1e21_V_per_m2": 15.9, "asymmetry": 0.12, "isotope": "17O", "quadrupole_coupling_size_MHz": 9.86, "highest_NQR_line_MHz": 2.95}, "O4": {"Vzz_1e21_V_per_m2": 10.7, "asymmetry": 0.33, "isotope": "17O", "quadrupole_coupling_size_MHz": 6.61, "highest_NQR_line_MHz": 1.94}, "O5": {"Vzz_1e21_V_per_m2": -7.41, "asymmetry": 0.47, "isotope": "17O", "quadrupole_coupling_size_MHz": 4.58, "highest_NQR_line_MHz": 1.32}, "O6": {"Vzz_1e21_V_per_m2": 8.75, "asymmetry": 0.79, "isotope": "17O", "quadrupole_coupling_size_MHz": 5.41, "highest_NQR_line_MHz": 1.48}, "O7": {"Vzz_1e21_V_per_m2": 13.4, "asymmetry": 0.08, "isotope": "17O", "quadrupole_coupling_size_MHz": 8.26, "highest_NQR_line_MHz": 2.48}, "O8": {"Vzz_1e21_V_per_m2": 11.2, "asymmetry": 0.2, "isotope": "17O", "quadrupole_coupling_size_MHz": 6.9, "highest_NQR_line_MHz": 2.06}}}, "structure": {"cell": {"a": 12.846, "b": 11.474, "c": 11.177, "beta": 90.48}, "sites": [["Ca", "4e", 0, 0.1771, 0.25], ["Ca", "8f", 0.1659, 0.3601, 0.0715], ["Bi", "8f", 0.0033, 0.1419, 0.9424], ["Bi", "8f", 0.1613, 0.3656, 0.4316], ["Bi", "8f", 0.167, 0.3189, 0.7519], ["O", "4e", 0, 0.7386, 0.25], ["O", "8f", 0.0024, 0.2937, 0.4271], ["O", "8f", 0.0055, 0.0411, 0.1055], ["O", "8f", 0.1626, 0.4438, 0.6168], ["O", "8f", 0.1589, 0.2024, 0.5936], ["O", "8f", 0.1619, 0.2031, 0.9078], ["O", "8f", 0.1591, 0.4473, 0.8809], ["O", "8f", 0.1784, 0.2375, 0.2479]], "relaxed_in": "r²SCAN", "starting_structure": "a calculated one from the Materials Project"}, "ground_state": {"method": "r²SCAN", "program": "dft", "energy_above_hull_meV_per_atom": 93, "magnetic_order": "none"}, "notes_on_the_results": {"notes": ["By Löwdin's projections, Bi1's p orbital along the axis of Vzz holds 0.54 electrons, and the two across it 0.54 each on average; Bi2's p orbital along the axis of Vzz holds 0.50 electrons, and the two across it 0.54 each on average; Bi3's p orbital along the axis of Vzz holds 0.55 electrons, and the two across it 0.56 each on average. These counts move charge from anions to cations, so they compare only between sites with like neighbours, and to about 0.03 electron. In our tests an imbalance of under 0.2 electron followed the gradient poorly.", "Where the asymmetry is near 1, Vzz's sign and axis say little.", "The remaining notes are on the crystal's structure and ground state.", "Another structure of this formula, one from the Materials Project in space group Pbca, lies 85 meV per atom below the crystal.", "The ground state's band edges weren't searched for again with spin–orbit coupling, so its gap with that may be too wide.", "In r²SCAN, a gap as narrow as this crystal's is often half the real one, or less."]}, "run_times": {"this_property": ["r²SCAN single point with electric field gradients (48 atoms, 60 k-points, 800 eV cutoff): 93 s on 16 vCPUs (AMD EPYC).", "r²SCAN single point (48 atoms, 60 k-points): 52 s on 16 vCPUs (AMD EPYC).", "Together these used 39 vCPU-minutes."]}}